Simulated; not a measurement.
{"property": "energy of a planar fault", "host": "AlN", "host_structure": "zinc-blende", "fault": "coherent twin boundary on (1 1 1)", "series": ["The coherent twin boundary on (1 1 1) in zinc-blende crystals", "Planar faults in zinc-blende AlN"], "definition": "The energy is the excess over the perfect crystal, for each unit of the fault's area. The twin is a rotated one, which keeps the crystal's polarity. A negative energy means that the faulted crystal lies below the perfect one.", "method": "r²SCAN, with plane waves and PAW, in a periodic cell of 56 atoms with no vacuum, and two boundaries in its 71 Å. The stacking defines the structure, so none was searched for. The atoms and the cell relaxed along the normal, keeping the threefold symmetry. The plane waves faded out smoothly about a cutoff of 510 eV, with Gaussian smearing of 0.01 eV, and energies are taken to zero width. It was relaxed on 9×9×1 k-points, and its energy is on 15×15×1. The DFT code's search for lower electronic states ran on each final structure, and included magnetic ones. HSE06, PBEsol and LDA repeated it as single points on r²SCAN's structures, at 480, 480 and 480 eV. The structures were scaled by 1.002 for PBEsol and 0.994 for LDA, which brings the pure host to that functional's own volume. HSE06 took the coarser mesh, and its energies add r²SCAN's change from that to the finer one. TASK gave band edges alone. There is no spin–orbit coupling, and no vibration or temperature. Neighbours are listed out to 2.31 Å, or to 1.22 times the nearest one's distance if that is more.", "known_errors": "Against measured intrinsic, I2 and single Shockley faults in 20 semiconductors, the median error was 10% (6 mJ/m²) in r²SCAN, 11% in HSE06, 18% in PBEsol and 29% in LDA. r²SCAN missed by a factor of 1.7 to 4.6 in ZnO, where it was low, and in GaN, InN, BeO, ZnS and ZnSe, where it was high. Other stackings' energies weren't checked. Cells half as long again moved 14 faults' energies by 1.2 mJ/m² (0.5%) on average, and at most by 9 (2.5%).", "fault_energy_mJ_per_m2": {"r2SCAN": -83.7, "HSE06": -91.8, "PBEsol": -77.2, "LDA": -79.3}, "agreement": "The methods agree on the sign. They span 14.6, or 18% of their mean size.", "beyond_DFT": {"about": "The random-phase approximation on r²SCAN's orbitals, in the DFT code, for unrelaxed and evenly spaced layers in a cell of 20 atoms, on 11×11×2 k-points, at 570 eV with screening to 300. The estimate adds its difference from r²SCAN there to r²SCAN's relaxed energy. On 19 measured faults such estimates had a median error of 16% (4 mJ/m²), against about 10% for r²SCAN.", "in_that_cell_mJ_per_m2": {"r2SCAN": -80.8, "RPA": -82.7}, "RPA_estimate_mJ_per_m2": -85.6}, "band_edges": {"about": "These are one-electron levels of the repeated cell, with no exciton. Each shift is from the perfect crystal's edge, aligned by the atoms' potentials midway between faults, and a narrowing over the gap means that the bands overlap. r²SCAN looked for the edges at the crystal's valleys and along lines of the plane's zone, and the other functionals took its best k-points, which are in the cell's first two reciprocal vectors. A share is a level's within 4 Å of a fault's middle, where 21% of the atoms lie. A level that the fault binds weakly or repels depends on the faults' spacing, and on the field that their steps of potential leave between them. A shift away from the gap comes from the repetition, and a lone fault has none. Against 12 measured falls of an exciton's energy at stacking faults, HSE06's narrowing had a median error of 23% (0.03 eV). It was within 15% for six of seven faults in 4H-SiC and 78% too large for the (4,1) fault, and 31 to 52% too small in GaN, ZnO and GaAs. Other boundaries' levels weren't checked. Cells half as long again moved five narrowings by 0.02 eV (14%) on average, and more than doubled 3C-SiC's, which is polar.", "HSE06": {"perfect_gap_eV": 4.544, "narrowing_eV": 0.003, "last_filled_level": {"shift_eV": 0.048, "share_near_a_fault": 0.32, "k_in_the_plane": [0.0, 0.0]}, "first_empty_level": {"shift_eV": 0.045, "share_near_a_fault": 0.08, "k_in_the_plane": [0.5, 0.0]}}, "r2SCAN": {"perfect_gap_eV": 3.943, "narrowing_eV": 0.007, "last_filled_level": {"shift_eV": 0.05, "share_near_a_fault": 0.33, "k_in_the_plane": [0.0, 0.0]}, "first_empty_level": {"shift_eV": 0.042, "share_near_a_fault": 0.08, "k_in_the_plane": [0.5, 0.0]}}, "TASK": {"perfect_gap_eV": 4.663, "narrowing_eV": 0.016, "last_filled_level": {"shift_eV": 0.059, "share_near_a_fault": 0.34, "k_in_the_plane": [0.0, 0.0]}, "first_empty_level": {"shift_eV": 0.043, "share_near_a_fault": 0.08, "k_in_the_plane": [0.5, 0.0]}}, "agreement_on_the_narrowing": "A method is within 0.01 of zero, so the sign is unsure. They span 0.013, or 150% of their mean size."}, "rise_in_an_electron's_potential_energy_across_the_fault_towards_the_cation_face_eV": {"r2SCAN": 0.249, "HSE06": 0.248, "PBEsol": 0.24, "LDA": 0.243}, "at_the_fault_r2SCAN": {"energy_for_each_cell_of_the_plane_meV": -43.2, "area_of_that_cell_ang2": 8.27, "on_the_coarser_mesh_mJ_per_m2": -83.7, "expansion_along_the_normal_ang": -0.022, "before_relaxing_mJ_per_m2": -80.2, "layers_by_cubic_or_hexagonal_stacking": "ccccccchccccccccccccchcccccc", "nearest_inequivalent_atoms": [{"element": "N", "height_ang": -4.09, "stacking": "cubic", "neighbours_ang": "4 Al at 1.892", "bader_charge_e": -2.49}, {"element": "Al", "height_ang": -3.46, "stacking": "cubic", "neighbours_ang": "4 N at 1.892", "bader_charge_e": 2.49}, {"element": "N", "height_ang": -1.57, "stacking": "cubic", "neighbours_ang": "4 Al at 1.892", "bader_charge_e": -2.5}, {"element": "Al", "height_ang": -0.94, "stacking": "hexagonal", "neighbours_ang": "1 N at 1.884, 3 N at 1.892", "bader_charge_e": 2.5}, {"element": "N", "height_ang": 0.94, "stacking": "hexagonal", "neighbours_ang": "1 Al at 1.884, 3 Al at 1.889", "bader_charge_e": -2.5}, {"element": "Al", "height_ang": 1.56, "stacking": "cubic", "neighbours_ang": "3 N at 1.889, 1 N at 1.894", "bader_charge_e": 2.5}, {"element": "N", "height_ang": 3.46, "stacking": "cubic", "neighbours_ang": "4 Al at 1.893", "bader_charge_e": -2.49}, {"element": "Al", "height_ang": 4.09, "stacking": "cubic", "neighbours_ang": "4 N at 1.892", "bader_charge_e": 2.49}]}, "perfect_crystal_r2SCAN": {"space_group": "F-43m (216)", "unstrained_cell_to_which_the_indices_refer": {"a_ang": 4.37, "b_ang": 4.37, "c_ang": 4.37, "alpha": 90.0, "beta": 90.0, "gamma": 90.0}, "bulk_modulus_at_fixed_shape_and_sites_GPa": 210, "unstrained_gap_eV": 3.94, "atoms": [{"element": "N", "neighbours_ang": "4 Al at 1.892", "bader_charge_e": -2.49}, {"element": "Al", "neighbours_ang": "4 N at 1.892", "bader_charge_e": 2.49}]}, "structure_r2SCAN": {"space_group": "P6_3mc (186)", "cell_ang": [[3.09, 0.0, 0.0], [1.545, 2.676, 0.0], [0.0, 0.0, 70.603]], "atoms_ang": ["Al 0.000 0.000 0.020", "N 0.000 0.000 1.914", "Al 3.090 1.784 2.543", "N 3.090 1.784 4.437", "Al 1.545 0.892 5.066", "N 1.545 0.892 6.960", "Al 0.000 0.000 7.589", "N 0.000 0.000 9.482", "Al 3.090 1.784 10.112", "N 3.090 1.784 12.005", "Al 1.545 0.892 12.635", "N 1.545 0.892 14.528", "Al 0.000 0.000 15.158", "N 0.000 0.000 17.051", "Al 3.090 1.784 17.680", "N 3.090 1.784 19.564", "Al 0.000 0.000 20.184", "N 0.000 0.000 22.078", "Al 1.545 0.892 22.708", "N 1.545 0.892 24.601", "Al 3.090 1.784 25.231", "N 3.090 1.784 27.124", "Al 0.000 0.000 27.753", "N 0.000 0.000 29.647", "Al 1.545 0.892 30.276", "N 1.545 0.892 32.170", "Al 3.090 1.784 32.799", "N 3.090 1.784 34.693", "Al 0.000 0.000 35.322", "N 0.000 0.000 37.216", "Al 1.545 0.892 37.845", "N 1.545 0.892 39.738", "Al 3.090 1.784 40.368", "N 3.090 1.784 42.261", "Al 0.000 0.000 42.891", "N 0.000 0.000 44.784", "Al 1.545 0.892 45.414", "N 1.545 0.892 47.307", "Al 3.090 1.784 47.937", "N 3.090 1.784 49.830", "Al 0.000 0.000 50.459", "N 0.000 0.000 52.352", "Al 1.545 0.892 52.982", "N 1.545 0.892 54.866", "Al 0.000 0.000 55.486", "N 0.000 0.000 57.379", "Al 3.090 1.784 58.009", "N 3.090 1.784 59.903", "Al 1.545 0.892 60.532", "N 1.545 0.892 62.426", "Al 0.000 0.000 63.055", "N 0.000 0.000 64.949", "Al 3.090 1.784 65.578", "N 3.090 1.784 67.471", "Al 1.545 0.892 68.101", "N 1.545 0.892 69.994"]}, "run_times": ["r²SCAN relaxation of the perfect crystal, in the DFT code (2 atoms): 7 s on 8 vCPUs (AMD EPYC).", "r²SCAN relaxation of a fault, with single points of it and of the perfect crystal, in the DFT code (56 atoms): 429 s on 16 vCPUs (AMD EPYC 9755).", "HSE06 single points on r²SCAN's structures, in the DFT code (56 atoms): 1,255 s on 16 vCPUs (AMD EPYC 9755).", "PBEsol search for the perfect crystal's volume, in the DFT code (2 atoms): 5 s on 8 vCPUs (Intel Xeon).", "PBEsol single points on r²SCAN's structures, in the DFT code (56 atoms): 82 s on 16 vCPUs (AMD EPYC).", "LDA search for the perfect crystal's volume, in the DFT code (2 atoms): 5 s on 8 vCPUs (Intel Xeon).", "LDA single points on r²SCAN's structures, in the DFT code (56 atoms): 320 s on 16 vCPUs (Intel Xeon).", "TASK single points on r²SCAN's structures, in the DFT code (56 atoms): 557 s on 16 vCPUs (AMD EPYC).", "r²SCAN single points with the RPA's energy, on short unrelaxed cells, in the DFT code (20 atoms): 944 s on 32 vCPUs (AMD EPYC)."]}